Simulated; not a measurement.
{"material": "amorphous Al₃₆Ge₃₀Zr₁₉La₁₅ oxide", "nominal_atomic_percent": {"Al": 13.11, "Ge": 10.93, "La": 5.46, "O": 63.57, "Zr": 6.92}, "how_its_cells_were_made": "The learned potential PET-MAD-S 1.6 cooled 6 melts of about 101 atoms (starting temperature 3100 to 3900 K) at 69 to 85 K/ps, with its pressure corrected to DFT's, to 45% of their starting temperature, and then to 300 K in a few ps. VASP, in r²SCAN+rVV10 without spin, then relaxed each glass's atoms and volume at 0 K. Springs kept the hot anions from pairing. So fast a quench leaves more disorder than a real glass has, and the composition may really crystallise or unmix.", "cell": "Number 4 of 6. One cell's values scatter about the glass's.", "atoms_in_the_cell": {"Al": 12, "Ge": 11, "La": 6, "O": 63, "Zr": 7}, "structure": {"method": "A learned potential's quench, last relaxed in r²SCAN+rVV10 by our DFT code.", "cubic_cell_side_angstrom": 10.763, "positions_angstrom": {"Al": [[0.94, 9.74, 4.58], [7.53, 7.83, 2.15], [8.78, 10.44, 3.69], [7.75, 2.93, 3.72], [7.54, 0.37, 6.37], [5.33, 4.31, 0.31], [4.48, 10.46, 6.11], [3.45, 7.71, 7.22], [1.78, 8.07, 9.96], [5.22, 5.16, 8.51], [3.42, 3.55, 6.31], [8.23, 0.88, 9.23]], "Ge": [[7.91, 5.29, 1.37], [6.45, 6.75, 6.56], [6.8, 8.96, 9.17], [4.7, 1.57, 3.86], [1.34, 5.48, 6.62], [9.39, 2.61, 5.97], [5.84, 5.61, 3.64], [1.85, 10.19, 7.66], [1.39, 1.77, 5.03], [4.32, 9.41, 0.17], [0.72, 7.2, 2.95]], "La": [[6.82, 0.88, 1.35], [9.39, 8.48, 7.0], [10.49, 10.1, 0.99], [5.03, 1.7, 8.7], [4.06, 8.51, 3.49], [10.45, 2.98, 1.64]], "O": [[0.27, 5.34, 3.11], [3.67, 1.41, 2.5], [4.07, 5.12, 10.06], [6.01, 7.28, 2.9], [0.18, 8.75, 9.76], [8.97, 0.93, 0.07], [2.16, 0.27, 4.72], [9.72, 3.2, 7.6], [8.64, 0.11, 7.72], [8.19, 9.96, 5.25], [6.85, 5.26, 7.48], [6.86, 8.33, 7.49], [8.06, 6.93, 5.72], [1.76, 8.67, 3.49], [10.64, 7.7, 1.47], [2.53, 4.83, 5.43], [8.5, 1.32, 3.06], [1.3, 2.85, 3.68], [3.85, 0.23, 10.33], [7.76, 7.06, 0.55], [9.05, 4.97, 0.02], [1.88, 7.06, 6.86], [2.27, 3.8, 1.26], [0.79, 9.53, 6.4], [1.92, 2.55, 6.55], [10.48, 10.29, 3.48], [5.35, 6.49, 5.2], [6.16, 2.25, 3.23], [8.46, 6.37, 2.72], [3.32, 0.32, 7.3], [1.18, 6.43, 10.12], [6.69, 10.7, 9.65], [4.52, 3.79, 7.62], [5.9, 0.3, 6.94], [2.83, 8.58, 0.51], [2.64, 8.78, 8.52], [4.97, 10.69, 4.41], [8.25, 3.63, 2.04], [9.37, 3.57, 4.5], [8.49, 8.73, 9.55], [10.56, 1.35, 5.69], [5.25, 9.69, 1.62], [5.07, 2.58, 0.32], [2.69, 2.6, 9.52], [10.48, 5.34, 6.13], [1.72, 4.53, 8.06], [7.18, 4.65, 4.27], [3.98, 8.8, 5.98], [1.12, 1.15, 1.05], [4.76, 6.67, 7.71], [8.09, 9.49, 2.31], [7.76, 2.02, 5.68], [2.43, 6.53, 2.67], [10.4, 7.51, 4.4], [6.16, 5.07, 1.65], [4.1, 2.42, 5.21], [9.29, 6.27, 8.53], [6.47, 4.72, 9.79], [5.29, 8.4, 9.84], [7.52, 2.46, 8.96], [0.89, 0.49, 8.64], [4.35, 4.72, 3.38], [0.3, 3.47, 10.07]], "Zr": [[2.39, 4.63, 3.24], [9.27, 5.73, 4.53], [0.89, 2.48, 8.44], [2.08, 4.68, 10.14], [8.27, 4.44, 8.82], [2.97, 1.77, 0.7], [9.66, 7.11, 10.29]]}}, "density": {"method": "The volume that VASP's r²SCAN+rVV10 gave after the learned potential's quench.", "known_error": "It was 4% from the measured density (root mean square) in 45 oxide glasses and dense films.", "g_per_cm3": 4.8}, "thermal_conductivity": {"method": "Calculated by the harmonic theory of Allen and Feldman, in r²SCAN+rVV10 without spin, by our plane-wave PAW DFT code. That relaxed the cell's atoms again at its volume, to 0.003 eV/Å, and found its force constants by perturbation theory, at 500 eV and Γ. They were interpolated to 4×4×4 wavevectors, with the long-ranged forces of the Born charges. A mode's diffusivity sums its couplings to the others by the heat flux, and we gave that sum's delta function a Gaussian's standard deviation of 1.2 meV, which is four spacings of the lower half of the modes. The modes have Bose–Einstein statistics, and the structure is frozen at every temperature. Anharmonicity, the long free paths of sound waves, any electrons' heat and a film's interfaces are left out.", "known_error": "It usually reads low, and it failed its check on films. For about 55 bulk oxide glasses at room temperature, it gave a median 0.8 of the measured value, and 0.65 to 1.1 for eight in ten. About a quarter of those were measured as diffusivities, which we multiplied by our own heat capacities. For 19 oxide and nitride films the median was 0.8 too, but that range was 0.5 to 1.6, and it predicted the changes between one laboratory's films no better than assuming none. In–Zn and In–Ga–Zn oxides read 0.45 to 0.75, and no oxide of Hf or Zr could be checked. Other temperatures are nearly unchecked, and the cold values can be much lower still, as Si₃N₄'s was at 100 K.", "at_300_k_w_per_m_k": 0.856, "along_x_y_and_z_at_300_k_w_per_m_k": [0.837, 0.916, 0.816], "by_temperature_w_per_m_k": {"100 K": 0.415, "150 K": 0.583, "200 K": 0.705, "250 K": 0.792, "300 K": 0.856, "400 K": 0.938, "500 K": 0.985, "600 K": 1.01}}, "dielectric_response": {"method": "Perturbation theory in r²SCAN+rVV10 by our DFT code, on a shifted 2×2×2 mesh, with the ions' part from the harmonic modes at Γ. One soft mode can dominate that part in a cell.", "known_error": "These weren't themselves checked against measurements. In 356 oxide cells both constants were a median 2% above those of a method in VASP, whose static constant erred by about 25% against measured oxides. That one was 1.6 to 1.8 times too high for five of nine films with much La or Zr, and only 0.4 to 0.6 of the four highest measured constants, those of Nb₂O₅, SrTa₂O₆, LaLuO₃ and a bismuth borate.", "electronic_dielectric_constant": 3.59, "static_dielectric_constant": 16.0, "mean_born_charges_e": {"Al": 2.84, "Ge": 3.59, "La": 4.14, "O": -2.11, "Zr": 4.89}}, "run_times": ["r²SCAN+rVV10 relaxation, perturbation theory with a field and Allen–Feldman sums in our DFT code (99 atoms): 441 s on 16 vCPUs (AMD EPYC)."]}